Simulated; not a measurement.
{"molecule": "SnMe2(SiH3)", "what": "The cross section and rate for the ionisation of dimethyl(silyl)tin by electrons, with its polarisability, in the gas", "formula": "C2H9SiSn", "ligands": {"Me": "methyl", "SiH3": "silyl"}, "about": "Each species is calculated as one molecule in vacuum, in its lowest form found. Molecules are chosen to fill series, and some have never been made.", "series": ["The ions of MMe2(SiH3), in the gas", "The ions of SnMe2X, in the gas", "The ions of SnMeₙ(SiH3), in the gas", "The ions of SnMe₃₋ₙ(SiH3)ₙ, in the gas"], "method": {"structure": "The lowest form found of the neutral, a doublet, from starts that the learned potential OrbMol-v2 proposed. It was relaxed in ωB97X-D3(BJ), in PySCF.", "cross_section": "The binary-encounter-Bethe (BEB) model of Kim and Rudd (Phys. Rev. A 50, 3954), a formula with no fitted constant, on the binding and kinetic energies of Hartree–Fock orbitals from PySCF 2.15.1. Those are in def2-TZVP. The level with the largest share (94%) of the orbital that ωB97X-D3(BJ)'s ion lacks is moved to ωB97M-V's vertical ionisation energy, as is any that lies above that, and the others keep Hartree–Fock's energies, which are often too deep. The rates depend strongly on those levels, so they're rougher than the peak. It's the total over all the ions that a collision gives, but leaves out excitation followed by autoionisation. Orbitals of like energies are listed together. Atoms beyond Ne have that basis uncontracted, and SBKJC core potentials, after Huo and Kim (Chem. Phys. Lett. 319, 576). Ionisation from those cores is left out.", "on_G₀W₀'s_levels": "The same sum, on ωB97X-D3(BJ)'s orbitals in that basis, with their binding energies from PySCF's G₀W₀ (density-fitted, by analytic continuation), and with no level moved. Each estimates a band of the photoelectron spectrum, without spin–orbit coupling, though beyond about 20 eV a real band often breaks up into satellites. Levels that DFT puts deeper than 40 eV only keep DFT's energies, and are marked so. A level's make-up is Löwdin's, in the free atoms' orbitals. Each spin has levels of its own, which only roughly stand for the ion's multiplets.", "dipole_and_polarisability": "ωB97M-V without its VV10 term, in PySCF, with all electrons in x2c-TZVPPall and diffuse functions. The polarisability is the electronic part alone, from the dipole in small static fields."}, "checks_against_measurements": ["On 13 measured peak cross sections of main-group molecules (etchants, CO2 and halides of Si, Ga, Ge and Sn), BEB on Hartree–Fock's levels is off by a mean of 1.54 Å² (20.6%), and it misses the limits that were set beforehand (20% in values, 50% in their differences, and 85% of those with the right sign). Its mean signed error is -9.8%, and its largest is 3.71 Å². Its differences between related molecules are 38% off, and 10 of the 11 that are clearly not zero have the right sign. On those 13, BEB on G₀W₀'s levels is off by 22.7%, and misses the limits too. On 7 more (alcohols, oxides of nitrogen and C2H2), which are too few to judge, the two are off by 12.5% and 20.6%, or 16.1% and 19.5% with a rough value for SiMe4.", "The rates, and the cross sections away from the peak, aren't checked.", "On 240 measured photoelectron bands up to 20 eV, of 50 small closed-shell molecules with no metal (matched in order), G₀W₀ is off by a mean of 0.24 eV (1.6%) and at most 1.0 eV, which passes the limit of 3% that was set beforehand. On 58 measured first bands of closed shells, many with heavy atoms, G₀W₀ is off by a mean of 0.15 eV (1.3%) and at most 0.5 eV, which passes the limit of 3% that was set beforehand. Radicals' aren't checked.", "On 16 measured polarisabilities (of hydrides, halides, three metallocenes and OsO4), ωB97M-V is off by a mean of 0.31 Å³ (3.6%), which passes the limit of 6% that was set beforehand, as do its trends. It had no case like this one, so this counts as unchecked."], "vertical_ionisation_energy_eV": {"ωB97M-V": 7.22, "PBE0-D3(BJ)": 7.22, "r²SCAN-D4": 7.29, "B2GP-PLYP-D3(BJ)": 7.2, "CCSD(T)": 7.26}, "Hartree–Fock_orbitals_[binding_eV,kinetic_eV,electrons]": [[7.8, 12.6, 1, "moved to the ionisation energy"], [9.8, 16.7, 1], [10.2, 17.6, 1], [10.6, 24.6, 1], [10.8, 24.7, 1], [13.1, 14.4, 4], [14.8, 25.6, 4], [14.9, 21.5, 1], [15.1, 24.3, 3], [15.3, 18.3, 1], [16.2, 13.8, 1], [19.6, 8.4, 2], [25.0, 32.0, 3], [25.4, 30.4, 1], [305.2, 436.0, 4]], "BEB_cross_section_Å²": {"8 eV": 0.189, "10 eV": 0.679, "12 eV": 1.59, "15 eV": 3.29, "20 eV": 6.99, "30 eV": 11.7, "50 eV": 14.7, "70 eV": 14.8, "100 eV": 13.8, "200 eV": 10.3, "500 eV": 5.74, "1000 eV": 3.41}, "its_peak": {"eV": 61, "Å²": 14.9}, "BEB_rate_coefficient_for_Maxwellian_electrons_m³_per_s": {"kT = 2 eV": {"value": 9.3e-16, "with_the_methods'_highest_and_lowest_ionisation_energies": [9.1e-16, 9.5e-16]}, "kT = 3 eV": {"value": 5.4e-15, "with_the_methods'_highest_and_lowest_ionisation_energies": [5.3e-15, 5.4e-15]}, "kT = 5 eV": {"value": 2.8e-14, "with_the_methods'_highest_and_lowest_ionisation_energies": [2.7e-14, 2.8e-14]}, "kT = 10 eV": {"value": 1.2e-13, "with_the_methods'_highest_and_lowest_ionisation_energies": [1.2e-13, 1.2e-13]}}, "on_G₀W₀'s_levels": {"G₀W₀_levels_[binding_eV,kinetic_eV,electrons,make-up]": [[7.5, 13.4, 1, "65% Sn 5p"], [9.6, 17.4, 1, "34% Si 3p, 24% Sn 5p"], [9.9, 18.0, 1, "32% Si 3p, 26% C 2p"], [10.1, 25.4, 1, "70% C 2p"], [10.3, 25.6, 1, "70% C 2p"], [12.5, 14.5, 4, "57% H 1s, 38% Si 3p"], [13.9, 25.7, 5, "59% C 2p, 37% H 1s"], [14.2, 24.6, 3, "58% C 2p, 36% H 1s"], [14.3, 15.4, 1, "38% C 2p, 34% Sn 5s"], [14.9, 14.3, 1, "38% Sn 5s, 32% C 2p"], [17.8, 8.5, 2, "48% Si 3s, 36% H 1s"], [22.0, 32.7, 3, "52% C 2s, 39% H 1s"], [22.3, 30.6, 1, "51% C 2s, 37% H 1s"], [279.3, 435.6, 4, "99% C 1s", "DFT's"]], "BEB_cross_section_Å²": {"8 eV": 0.107, "10 eV": 0.593, "12 eV": 1.61, "15 eV": 3.79, "20 eV": 7.93, "30 eV": 13.0, "50 eV": 16.1, "70 eV": 16.1, "100 eV": 14.9, "200 eV": 11.0, "500 eV": 6.14, "1000 eV": 3.64}, "its_peak": {"eV": 59, "Å²": 16.2}, "BEB_rate_coefficient_for_Maxwellian_electrons_m³_per_s": {"kT = 2 eV": 9.1e-16, "kT = 3 eV": 5.7e-15, "kT = 5 eV": 3e-14, "kT = 10 eV": 1.4e-13}, "agreement": "Its first level, at 7.50 eV, is 4% above ωB97M-V's vertical ionisation energy without its spin–orbit shift. Its peak is 9% above that on Hartree–Fock's levels, and its rate at kT = 3 eV is 6% above theirs."}, "in_ωB97M-V": {"dipole_moment_D": 0.82, "mean_polarisability_Å³": 15.9}, "atoms_in_ωB97X-D3(BJ)_Å": "Sn 0.000 0.000 0.000; C -1.246 -1.687 0.469; H -1.568 -2.174 -0.466; H -2.142 -1.362 1.018; H -0.703 -2.422 1.079; C -1.157 1.287 -1.275; H -2.051 1.648 -0.746; H -0.565 2.154 -1.602; H -1.480 0.724 -2.165; Si 2.129 -0.754 -1.176; H 2.977 0.424 -1.503; H 2.909 -1.660 -0.290; H 1.848 -1.484 -2.446", "run_times": ["ωB97X-D3(BJ) relaxations of a neutral species, with its vibrations, and its single points in four functionals and with spin–orbit coupling, and its ions at that structure, its Hartree–Fock orbitals and its dipole in small fields, in PySCF (13 atoms): 664 s on 4 vCPUs (AMD EPYC).", "ωB97X-D3(BJ) single points of a neutral and its cation, with the neutral's Hartree–Fock orbitals and G0W0 levels, in PySCF (13 atoms): 93 s on 4 vCPUs (Intel Xeon)."]}